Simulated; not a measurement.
{"formula": "RbK2NaCl4", "space_group": "Cmcm", "property": "orbital make-up of the electronic states", "method": {"name": "r²SCAN+rVV10, with Löwdin's projections of the states", "program": "our DFT code", "known_error": "In our tests on 61 crystals, our DFT code and VASP agreed within 0.05 eV on a centre and 1 point on a share nine times in ten, but another choice of orbitals often changes a share by 10 to 60% of itself, and typically moves a centre by 0.1 eV, or by 0.3 for an early metal's d and 0.7 for a metal's p."}, "notes": ["Our DFT code projects the states on free atoms' orbitals, made orthogonal by Löwdin's method, and our own script averages over energy, so counts and shares are approximate.", "A shell's centre is the mean energy of the middle 80% of its filled states, over all its element's atoms, and its marks are the means around their 10% and 90% points. Its count includes its share of the bonds, so a formally empty shell has one too.", "Energies are from the valence-band top, and states are counted down to −17 eV. A shell may have gaps between its marks, so its centre is a mean and needn't be a level. Weight in a distant band can pull a mark far out, and the centre too.", "The shares of the highest filled and the lowest empty state are means over any states that are degenerate with them. Those within 0.3 eV can differ, since a flatter band nearby can outweigh that state.", "These states are calculated without spin–orbit coupling, which would split Rb 4p.", "The remaining notes are on the crystal's structure and ground state.", "The gap of a halide in r²SCAN+rVV10 is typically 25 to 35% too narrow, by our tests."], "caution": "Some of these results are doubtful; see the notes after them.", "values": {"filled_shells": {"Rb 4p": {"electrons_per_atom": 6.0, "centre_eV": -8.62, "lower_mark_eV": -8.7, "upper_mark_eV": -8.6}, "K 3p": {"electrons_per_atom": 6.0, "centre_eV": -10.92, "lower_mark_eV": -11.1, "upper_mark_eV": -10.8}, "Cl 3p": {"electrons_per_atom": 5.8, "centre_eV": -0.67, "lower_mark_eV": -1.3, "upper_mark_eV": -0.1}}, "shares_within_0.3_eV_of_the_valence_band_top_percent": {"Cl 3p": 98, "the rest": 2}, "shares_within_0.3_eV_of_the_conduction_band_bottom_percent": {"Cl 3p": 2, "the rest": 98}, "shares_of_the_highest_filled_state_percent": {"Cl 3p": 99, "the rest": 1}, "shares_of_the_lowest_empty_state_percent": {"the rest": 100}}, "structure": {"cell": {"a": 4.463, "b": 14.819, "c": 14.935}, "sites": [["Rb", "4c", 0, 0.1249, 0.25], ["K", "8f", 0, 0.3698, 0.0471], ["Na", "4c", 0, 0.8619, 0.25], ["Cl", "4a", 0, 0, 0], ["Cl", "4c", 0, 0.4555, 0.25], ["Cl", "8f", 0, 0.2599, 0.6239]], "relaxed_in": "r²SCAN+rVV10", "starting_structure": "a calculated one from the Alexandria database"}, "ground_state": {"method": "r²SCAN+rVV10", "program": "our DFT code", "energy_above_hull_meV_per_atom": 60, "magnetic_order": "none"}, "notes_on_the_results": {"notes": ["The highest energy at which Rb 4p holds most of the states is −8.50 eV, and the next band begins 6.85 eV above that. The highest energy at which K 3p holds most of the states is −10.70 eV, and the next band begins 2.00 eV above that.", "The rest of the states lies in shells that aren't named, such as most elements' outer s, or in no orbital, as between the atoms. At the conduction-band bottom it is so large that the named shells are a poor description. Most metals' empty p shells aren't projected on, so their neighbours' counts and shares take in part of that weight."]}, "run_times": {"this_property": ["Our DFT code, r²SCAN+rVV10 single point with density of states (16 atoms, 108 k-points, 676-point k-mesh for the density of states): 69 s on 16 vCPUs (Intel Xeon)."]}}